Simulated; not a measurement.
{"formula": "Pd5Cu3", "space_group": "Fmmm", "property": "Bader charges", "method": {"name": "r²SCAN, with Bader's analysis of the density", "program": "our DFT code", "known_error": "In our tests on over 100 crystals, our DFT code's and VASP's mean charges of an element differed by 0.01 e in the median, and by about 0.3 e at most, in perchlorates, where our DFT code's match a calculation with all the electrons."}, "notes": ["Sites are numbered by element in the order of the structure's list, and are given only where an element's atoms differ by 0.05 e or more.", "A Bader charge is not an oxidation state: in a salt it's usually smaller, and in an alloy it also counts how the atoms share the space.", "Our own script averages the atoms' charges, and gives any maximum of the density on a bond between two like atoms of a non-metal or metalloid to those atoms.", "Electrons between the atoms, as in an electride, count as an atom's unless the density has a maximum there."], "values": {"mean_charges_e": {"Pd": -0.16, "Cu": 0.27}, "charges_of_unlike_sites_e": {"Pd1": -0.1, "Pd2": -0.18}, "mean_basin_volumes_Å3": {"Pd": 15.2, "Cu": 11.3}}, "structure": {"cell": {"a": 5.414, "b": 7.502, "c": 10.831}, "sites": [["Pd", "4a", 0, 0, 0], ["Pd", "16j", 0.25, 0.25, 0.1272], ["Cu", "4b", 0, 0, 0.5], ["Cu", "8i", 0, 0, 0.2517]], "relaxed_in": "r²SCAN", "starting_structure": "a calculated one from the Alexandria database"}, "ground_state": {"method": "r²SCAN", "program": "our DFT code", "energy_above_hull_meV_per_atom": 18, "magnetic_order": "none"}, "run_times": {"this_property": ["Our DFT code, r²SCAN single point with Bader charges (8 atoms, 972 k-points): 48 s on 4 vCPUs (AMD EPYC)."]}}